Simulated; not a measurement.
{"material": "A free film of monoclinic (P2₁/c) Hf0.5Zr0.5O2 with (111) faces, 6 layers of cations thick, at its crystal's own lattice, bare, doped with 1 × (2 La for Hf and 1 O vacancy) in the cell", "series": ["A free film of Hf0.5Zr0.5O2, 6 layers of cations thick, with 4 in each, at its crystal's own lattice, doped with 1 × (2 La for Hf and 1 O vacancy) in the cell. What changes is the phase and its face.", "A free film of a compound in the phase monoclinic (P2₁/c) with (111) faces, 6 layers of cations thick, at its crystal's own lattice, bare, doped with 1 × (2 La for the host's cation and 1 O vacancy) in the cell. What changes is the compound.", "A free film of monoclinic (P2₁/c) Hf0.5Zr0.5O2 with (111) faces, 6 layers of cations thick, at its crystal's own lattice, bare, doped with 1 × (a dopant's neutral group) in the cell. What changes is the dopant."], "method": "Plane-wave PAW DFT in VASP 6.6.1, with static nuclei and a 600 eV cutoff, on a neutral periodic film of Zr12Hf10La2O47 with 14 Å of vacuum and a dipole correction. It was cut from the crystal's r²SCAN+rVV10 structure (indexed on a cell of 5.107, 5.209 and 5.268 Å at 90.0°, 99.2° and 90.0°), with a face of 7.295 × 7.409 Å at 115.0°. Hf and Zr fill alternate planes, which cross the film. Energies are on a 1×2 k-mesh that is shifted off Γ. Levels are on a 2×2 one with Γ, which can miss a band's edge, and so are HSE06's energies, as differences from r²SCAN+rVV10's. One-shot HSE06 is HSE06's energy and levels on r²SCAN+rVV10's orbitals, without self-consistency. There is no vibrational energy, substrate or electrode. The cell has 24 cation sites, 4 in each layer, so the dopants aren't dilute. At each depth the learned potential PET-MAD, with an electrostatic term of ours, searched their sites and surroundings, from the undoped film's r²SCAN+rVV10 structure. The dopants stay in the named layers of cations, or for an anion beside them, and anything that only balances their charge may lie about a layer further. The middle is only 2 layers under a face's, so it isn't the bulk. It is both central layers, which dopants may share, so the sign of the vacuum's step there can depend on which the search took. A dopant may also take a Zr's place, and that Zr then takes a nearby Hf's in its layer. r²SCAN+rVV10 relaxed the lowest few, with every atom free and steps from PET-MAD, and the other functionals' values are single points on the lowest that keeps the phase, or failing that the lowest. For the solution energy the undoped film takes up 2 cations of hexagonal La2O3 and gives off 2 cations of monoclinic HfO2. By our own mark, a doped film keeps its phase if the bonds of the half of its cations that lie furthest from the dopants are, as vectors, within 0.16 Å of the undoped film's on average.", "known_errors": ["r²SCAN+rVV10's segregation energies, against 4 estimated from annealed surfaces (Y in ZrO2 and Al2O3, Ca in MgO and Mg in Al2O3): 143% off on average (our mark is 50%), and 3 are too large in size; 4 of 4 have the right sign. This missed our marks. Their trends across dopants, and the solution energies, are unchecked.", "The crystals' ionisation energies in HSE06, one-shot or self-consistent, against 9 from photoemission on oxides and GaN: 7% off on average (our mark is 10%), and 3 are too large in size; the changes between them are 71% off (mark 50%), and 24 of 27 go the right way. This missed our marks.", "A search with twice the effort, from another seed, found a lower form, by over 0.05 eV a cell, in 3 of 35 of the dopants' depths that keep their phase. The largest gain was 1.05 eV a cell, or 70% of their mean solution energy.", "In PBEsol, Quantum ESPRESSO's energies for each area differ from VASP's by 1.1% on average, in 82 of our bare films.", "On average over the 306 of our bare Hf0.5Zr0.5O2 films that had both, one-shot HSE06 differs from self-consistent HSE06 by 0.2% in the energy for each area, +0.05 eV (+0.6%) in the ionisation energy and +0.13 eV (+2.4%) in the gap.", "A dopant's own empty level may be further off. One-shot gaps are wider than self-consistent ones by 10% in TiO2, 32% in CeO2, and within 5% of them in our other compounds that had both.", "A doped film often has several nearly tied forms, and which is lowest can change the vacuum's step by 1 eV, or as much as its whole size."], "thickness_at_the_crystal's_density_nm": 1.69, "segregation_energy_eV_per_La": {"about": "The film's energy with the dopants there, over that with them in its middle.", "in the top layer": {"r²SCAN+rVV10": -1.625, "r²SCAN": -1.597, "PBEsol": -1.531, "LDA": -1.616, "one-shot HSE06": -1.629, "methods_agree_on_the_sign": "yes"}, "in the second layer": {"r²SCAN+rVV10": -0.733, "r²SCAN": -0.726, "PBEsol": -0.715, "LDA": -0.75, "one-shot HSE06": -0.753, "methods_agree_on_the_sign": "yes"}}, "about_the_edges": "Against the vacuum beside each face. The film's own edges are its last filled and first empty levels, wherever in the film they lie.", "the_undoped_film's_own_edges_eV": {"r²SCAN+rVV10": {"top": {"ionisation_energy": 7.12, "electron_affinity": 2.91}, "bottom": {"ionisation_energy": 7.14, "electron_affinity": 2.93}, "gap": 4.21}, "one-shot HSE06": {"top": {"ionisation_energy": 7.87, "electron_affinity": 2.46}, "bottom": {"ionisation_energy": 7.89, "electron_affinity": 2.48}, "gap": 5.41}}, "about_the_sites": "Coordinations are Hoppe's effective ones, with their weighted bond lengths, and charges are Bader's. A vacancy's place is the undoped film's O site that is left over when the others are paired with the doped film's anions. Those often move so that two or more sites share the vacancy, and another of them, a few Å away, could then as well have been given.", "with_the_dopants": {"in the top layer": {"search": "PET-MAD relaxed 798 starts, of which 0 left the phase, and r²SCAN+rVV10 relaxed 1. Of PET-MAD's starts, 2 came from the forms that like dopants or hosts take.", "r²SCAN+rVV10_change_in_the_bonds_far_from_them_A": 0.01, "that_change_in_each_layer_from_the_top_A": [0.54, 0.24, 0.06, 0.02, 0.01, 0.0], "solution_energy_eV_per_La": {"r²SCAN+rVV10": -0.791, "r²SCAN": -0.787, "PBEsol": -0.751, "LDA": -0.801, "one-shot HSE06": -0.838, "methods_agree_on_the_sign": "yes"}, "change_from_the_undoped_film_in_the_top's_vacuum_over_the_bottom's_eV": {"r²SCAN+rVV10": -0.59, "r²SCAN": -0.59, "PBEsol": -0.58, "LDA": -0.58}, "the_film's_own_edges_eV": {"r²SCAN+rVV10": {"top": {"ionisation_energy": 6.46, "electron_affinity": 2.25}, "bottom": {"ionisation_energy": 7.07, "electron_affinity": 2.86}, "gap": 4.21}, "one-shot HSE06": {"top": {"ionisation_energy": 7.21, "electron_affinity": 1.8}, "bottom": {"ionisation_energy": 7.82, "electron_affinity": 2.41}, "gap": 5.41}}, "r²SCAN+rVV10_sites": [{"what": "La", "depth_under_the_top_layer_A": -0.12, "coordination": 5.9, "bond_A": 2.419, "bader_charge_e": 2.17}, {"what": "La", "depth_under_the_top_layer_A": -0.16, "distances_to_those_before_A": [3.88], "coordination": 5.9, "bond_A": 2.436, "bader_charge_e": 2.16}, {"what": "O vacancy", "depth_under_the_top_layer_A": 0.75, "distances_to_those_before_A": [2.05, 3.61]}]}, "in the second layer": {"search": "PET-MAD relaxed 842 starts, of which 8 left the phase, and r²SCAN+rVV10 relaxed 3. Of PET-MAD's starts, 3 came from the forms that like dopants or hosts take. The others ended +0.09 and +0.10 eV from this one.", "r²SCAN+rVV10_change_in_the_bonds_far_from_them_A": 0.07, "that_change_in_each_layer_from_the_top_A": [0.58, 0.51, 0.24, 0.12, 0.05, 0.02], "solution_energy_eV_per_La": {"r²SCAN+rVV10": 0.101, "r²SCAN": 0.085, "PBEsol": 0.065, "LDA": 0.066, "one-shot HSE06": 0.038, "methods_agree_on_the_sign": "yes"}, "change_from_the_undoped_film_in_the_top's_vacuum_over_the_bottom's_eV": {"r²SCAN+rVV10": -0.73, "r²SCAN": -0.73, "PBEsol": -0.66, "LDA": -0.66}, "the_film's_own_edges_eV": {"r²SCAN+rVV10": {"top": {"ionisation_energy": 6.43, "electron_affinity": 2.47}, "bottom": {"ionisation_energy": 7.17, "electron_affinity": 3.21}, "gap": 3.96}, "one-shot HSE06": {"top": {"ionisation_energy": 7.18, "electron_affinity": 2.03}, "bottom": {"ionisation_energy": 7.92, "electron_affinity": 2.78}, "gap": 5.14}}, "r²SCAN+rVV10_sites": [{"what": "La", "depth_under_the_top_layer_A": 2.91, "coordination": 6.8, "bond_A": 2.43, "bader_charge_e": 2.15}, {"what": "La", "depth_under_the_top_layer_A": 2.8, "distances_to_those_before_A": [3.64], "coordination": 7.5, "bond_A": 2.465, "bader_charge_e": 2.16}, {"what": "O vacancy", "depth_under_the_top_layer_A": 1.43, "distances_to_those_before_A": [3.62, 3.51]}]}, "in the middle": {"search": "PET-MAD relaxed 873 starts, of which 55 left the phase, and r²SCAN+rVV10 relaxed 3. Of PET-MAD's starts, 5 came from the forms that like dopants or hosts take. The others ended +0.01 and +0.19 eV from this one.", "r²SCAN+rVV10_change_in_the_bonds_far_from_them_A": 0.11, "that_change_in_each_layer_from_the_top_A": [0.08, 0.15, 0.4, 0.51, 0.23, 0.11], "solution_energy_eV_per_La": {"r²SCAN+rVV10": 0.834, "r²SCAN": 0.81, "PBEsol": 0.78, "LDA": 0.815, "one-shot HSE06": 0.791, "methods_agree_on_the_sign": "yes"}, "change_from_the_undoped_film_in_the_top's_vacuum_over_the_bottom's_eV": {"r²SCAN+rVV10": -0.52, "r²SCAN": -0.52, "PBEsol": -0.47, "LDA": -0.47}, "the_film's_own_edges_eV": {"r²SCAN+rVV10": {"top": {"ionisation_energy": 6.62, "electron_affinity": 2.92}, "bottom": {"ionisation_energy": 7.16, "electron_affinity": 3.46}, "gap": 3.7}, "one-shot HSE06": {"top": {"ionisation_energy": 7.37, "electron_affinity": 2.44}, "bottom": {"ionisation_energy": 7.9, "electron_affinity": 2.98}, "gap": 4.93}}, "r²SCAN+rVV10_sites": [{"what": "La", "depth_under_the_top_layer_A": 8.62, "coordination": 6.5, "bond_A": 2.416, "bader_charge_e": 2.13}, {"what": "La", "depth_under_the_top_layer_A": 8.53, "distances_to_those_before_A": [3.65], "coordination": 7.6, "bond_A": 2.47, "bader_charge_e": 2.16}, {"what": "O vacancy", "depth_under_the_top_layer_A": 7.95, "distances_to_those_before_A": [2.05, 1.82]}]}}, "r²SCAN+rVV10_structure_with_the_dopants_in_the_top_layer": {"cell_A": [[7.295, 0.0, 0.0], [-3.13, 6.715, 0.0], [0.0, 0.0, 30.5]], "fractional_positions": {"O": "0.2166 0.2898 0.7704; 0.6463 0.6816 0.7640; 0.6156 0.2259 0.7602; 0.1219 0.7528 0.7504; 0.8297 0.0307 0.7130; 0.3553 0.5739 0.7002; 0.7648 0.5243 0.6976; 0.3370 0.2245 0.6798; 0.9847 0.3499 0.6639; 0.5198 0.9746 0.6619; 0.9652 0.8565 0.6564; 0.1811 0.6825 0.6204; 0.5786 0.5330 0.6162; 0.1333 0.1754 0.6069; 0.7543 0.2631 0.6006; 0.7098 0.9118 0.5835; 0.3515 0.0124 0.5734; 0.8997 0.6548 0.5670; 0.3038 0.5099 0.5609; 0.5400 0.3409 0.5272; 0.9422 0.1878 0.5209; 0.4898 0.8317 0.5144; 0.1422 0.9344 0.5055; 0.0619 0.5680 0.4900; 0.7145 0.6734 0.4828; 0.2638 0.3235 0.4735; 0.6652 0.1687 0.4683; 0.9037 0.0012 0.4345; 0.3040 0.8421 0.4287; 0.8507 0.4891 0.4203; 0.5087 0.5955 0.4124; 0.4280 0.2323 0.3975; 0.0792 0.3340 0.3891; 0.6262 0.9781 0.3817; 0.0286 0.8274 0.3759; 0.2625 0.6629 0.3414; 0.6671 0.5116 0.3348; 0.2154 0.1490 0.3282; 0.8613 0.2483 0.3210; 0.8086 0.8912 0.3043; 0.4464 0.9942 0.2998; 0.9845 0.6192 0.2834; 0.3822 0.4876 0.2828; 0.6104 0.3166 0.2469; 0.0352 0.1868 0.2402; 0.5872 0.8078 0.2388; 0.2375 0.9122 0.2296", "La": "0.9770 0.3710 0.7419; 0.4775 0.8887 0.7404", "Zr": "0.4689 0.3891 0.7380; 0.8948 0.7955 0.7261; 0.2923 0.4616 0.6393; 0.8562 0.5333 0.6322; 0.6567 0.1232 0.5417; 0.2176 0.1984 0.5389; 0.0163 0.7825 0.4489; 0.5808 0.8535 0.4466; 0.3756 0.4426 0.3559; 0.9437 0.5141 0.3520; 0.7593 0.1039 0.2624; 0.2948 0.1630 0.2605", "Hf": "0.8141 0.0611 0.6422; 0.2689 0.9948 0.6372; 0.6225 0.6509 0.5504; 0.1861 0.7186 0.5461; 0.9859 0.3105 0.4559; 0.5514 0.3843 0.4542; 0.3508 0.9725 0.3652; 0.9120 0.0402 0.3612; 0.7003 0.6168 0.2718; 0.2955 0.7287 0.2698"}}, "run_times": ["a crystal's r²SCAN+rVV10 relaxation in VASP, with steps from PET-MAD, 2 runs (12 atoms): 255 to 473 s each on 16 vCPUs (AMD EPYC).", "a search of the faces with the learned potential PET-MAD, 2 runs (72 atoms): 347 to 479 s each on 16 vCPUs (AMD EPYC, Intel Xeon).", "a film's r²SCAN+rVV10 relaxation in VASP, with steps from PET-MAD, 8 runs (71 to 72 atoms): 765 to 2,251 s each on 16 vCPUs (AMD EPYC, Intel Xeon).", "a search of the dopants' sites with the learned potential PET-MAD, 12 runs (71 atoms): 230 to 581 s each on 32 vCPUs (AMD EPYC, Intel Xeon).", "a search of the dopants' sites with the learned potential PET-MAD, 3 runs (71 atoms): 97 to 166 s each on 8 vCPUs (AMD EPYC).", "a film's single points in VASP, in r²SCAN+rVV10, r²SCAN, PBEsol and the LDA, with Bader's charges by critic2, 4 runs (71 to 72 atoms): 1,982 to 2,429 s each on 16 vCPUs (AMD EPYC).", "a film's one-shot HSE06 single point in VASP, after one in r²SCAN+rVV10, 4 runs (71 to 72 atoms): 1,152 to 1,865 s each on 32 vCPUs (AMD EPYC, Intel Xeon).", "a crystal's single points in VASP, in r²SCAN+rVV10, r²SCAN, PBEsol and the LDA, with Bader's charges by critic2, 2 runs (5 to 12 atoms): 186 to 268 s each on 8 vCPUs (AMD EPYC).", "a crystal's one-shot HSE06 single point in VASP, after one in r²SCAN+rVV10, 3 runs (5 to 12 atoms): 135 to 264 s each on 8 vCPUs (AMD EPYC).", "a crystal's r²SCAN+rVV10 relaxation in VASP, with steps from PET-MAD (5 atoms): 461 s on 8 vCPUs (AMD EPYC).", "a crystal's single points in VASP, in r²SCAN+rVV10, r²SCAN, PBEsol and the LDA, with Bader's charges by critic2 (12 atoms): 176 s on 16 vCPUs (AMD EPYC)."]}